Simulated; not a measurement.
{"step": "N• + H₂ → N–H + H", "site": "a dangling bond on N, backed by two Si", "place": "4.6 Å into the amorphous Si₂N₂O from interface 1, Si(001) under Si₂N₂O", "stack": "Si₂N₂O on Si(001)", "series": ["the step X• + H₂ → X–H + H (X is the site's own atom), at the dangling bonds in a stack of Si₂N₂O on Si(001)"], "model": "The clean cell has 244 atoms and is 11.5 × 11.5 Å in the plane. It repeats 18 Å of Si and 10 Å of amorphous Si₂N₂O, with no vacuum. In the plane the Si has r²SCAN's lattice constant (a = 5.444 Å). The film is one small, fully bonded network of about 2.9 g/cm³, which stands in for the glass. The channel's atoms with one, two and three bonds to O or N number 2, 6 and 1 at interface 1, and 2, 6 and 1 at interface 2. The cell is one of 48 networks that were annealed by switching bonds under a model of springs, with eight H atoms on chosen sorts of site. The learned potential PET-MAD relaxed the lowest, and r²SCAN chose among eight for a low energy, a clean gap, a small field in the channel and a usual density. The first choice broke bonds as it aged, and this is a later one. The cell was aged until 47 anneals and pushes with PET-MAD proposed nothing that r²SCAN put 0.01 eV lower. r²SCAN then relaxed its atoms and its period. A real interface has many local structures, and this is only one.", "method": "Plane-wave PAW DFT in our DFT code, with waves that fade out about a cutoff of 510 eV and end at 561, the one k-point (¼, ¼, ¼) and 0.01 eV of Gaussian smearing. A model of springs sketched routes for this step, with its possible partners and the sides from which they meet. PET-MAD and another learned potential followed those, and proposed 3 routes. The meta-GGA r²SCAN took a single point at each one's top, and relaxed the ends of each, with all atoms free in a fixed lattice. It ran a climbing-image nudged elastic band of five inner images on 3 of them, and the one with about the lowest top is given, with a preference for the named bonds and for low ends. The screened hybrid HSE06 then relaxed that route's ends and band again. The values in the double range-separated hybrid HISS and the long-range corrected hybrid LC-ωPBE are single points on HSE06's structures. The values in r²SCAN+rVV10 and the GGA RPBE are single points on r²SCAN's structures. The periodic images of each stage's fitted dipole are removed by this study's own model of layered dielectrics. Every functional's start, top and end were solved with a search for lower electronic states. This is one step at one site of one model, and another mechanism can be lower. The energies have no vibrations, tunnelling or temperature.", "known_errors": "Against 10 measured activation energies of H₂'s reaction with dangling bonds and of the H's loss, with zero-point terms, HSE06 was 0.35 eV off on average (16% of their size). That missed our marks, but beat predicting no change between like cases. The others' mean misses were: HISS 0.36 eV (17%), r²SCAN 0.39 eV (18%). At the Si and Ge of a channel, its barriers counted from H₂ in the gas were on average 0.33 eV too low (21%), and its energies to free an H atom 0.48 eV too high (18%). Some of the measured barriers count from H₂ dissolved in the oxide, which could move that first error by 0.1 eV (6%) either way. Those are all in Si, SiGe, SiC or SiO₂, and no other material's, passivant's or step's energy was checked. In 162 cases drawn at random, a wider search from another seed found a top over 0.1 eV lower in r²SCAN for 11, by up to 1.05 eV (65% of its barrier). In 124 cases, VASP's r²SCAN barrier on the same structures differed by 0.01 eV on average (0.9%). A site alone was relaxed once from the clean stack's structure, with no search for lower forms. ", "notes": ["In HSE06, HISS, r²SCAN, r²SCAN+rVV10 and RPBE the start has a hole in the stack's own bands, or on atoms further from the site. Its energy then may depend on this thin cell, so no barrier or reaction energy uses it.", "In LC-ωPBE the start has spin or a change of bonds elsewhere in the stack. Its energy then depends on this thin cell, so no barrier or reaction energy uses it."], "conventions": "The reaction energy is the end's less the start's. Each is this route's own local minimum, with the reactants or the products side by side, and their lowest form can lie well under it. Atoms keep their numbers in the clean stack, but for added ones and the site's own H, which follow those, and z runs across the layers. Each near atom is given in one periodic image, so a bond may cross the cell's edge. An IAO charge is an atom's charge in our DFT code's intrinsic atomic orbitals.", "bonds_in_HSE06": {"broken": ["H245–H246"], "formed": ["N169–H245"]}, "reverse_barrier_eV": {"HSE06": 0.52, "HISS": 0.62, "LC-ωPBE": 0.72, "r²SCAN": 0.43, "r²SCAN+rVV10": 0.44, "RPBE": 0.3}, "eV over the neutral dangling bond alone and H₂ in the gas": {"top": {"HSE06": 0.65, "HISS": 0.69, "LC-ωPBE": 0.74}, "end": {"HSE06": 0.12, "HISS": 0.06, "LC-ωPBE": 0.02}}, "eV over the neutral passivated site alone and a free H atom": {"top": {"HSE06": 0.77, "HISS": 0.86, "LC-ωPBE": 0.96, "r²SCAN": 0.48, "r²SCAN+rVV10": 0.4, "RPBE": 0.69}, "end": {"HSE06": 0.24, "HISS": 0.24, "LC-ωPBE": 0.23, "r²SCAN": 0.05, "r²SCAN+rVV10": -0.04, "RPBE": 0.39}}, "reaction_energy_between_the_separated_parts_eV": {"HSE06": -0.12, "HISS": -0.17, "LC-ωPBE": -0.21}, "paths": {"HSE06": {"distance_along_it_angstrom": [0.0, 0.01, 0.81, 1.63, 2.51, 3.47, 4.66], "uncorrected_energy_eV": [0.0, 0.0, 0.16, 0.2, 0.26, -0.16, -0.26], "lengths_angstrom": {"N169–H245": [2.18, 2.18, 2.14, 2.02, 1.47, 1.03, 1.02], "H245–H246": [0.75, 0.75, 0.75, 0.75, 0.82, 1.6, 1.92]}}, "r²SCAN": {"distance_along_it_angstrom": [0.0, 1.03, 1.8, 2.98, 4.26, 5.18, 6.35], "uncorrected_energy_eV": [0.0, 0.04, 0.08, 0.12, 0.48, 0.14, 0.05], "lengths_angstrom": {"N169–H245": [2.18, 2.92, 2.38, 2.06, 1.44, 1.03, 1.02], "H245–H246": [0.75, 0.74, 0.74, 0.75, 0.84, 1.57, 1.9]}}}, "hydrogen's_vibrations_in_r²SCAN": {"moving_atoms_with_all_others_held": ["H245", "H246"], "harmonic_modes_per_cm": {"start": [289, 461, 532, 655, 804, 4305], "top": ["369i", 307, 466, 762, 1034, 2467], "end": [251, 374, 454, 594, 1198, 3280], "H₂ in the gas": [4437]}, "zero_point_energy_to_add_eV": {"barrier": {"H": -0.125, "D": -0.088}, "top_over_H₂_in_the_gas": {"H": 0.04, "D": 0.03}, "reverse_barrier": {"H": -0.069, "D": -0.049}, "reaction_energy": {"H": -0.056, "D": -0.039}}}, "rates": {"about": "Estimates as (kT/h) exp(−barrier/kT), with any zero-point term above, and with no entropy or tunnelling. They are for atoms that already lie as at that end, so the supply of a reactant isn't in them. A barrier under 0.15 eV has none, nor has a path with no top between its ends, or an end that is held or that lies over a dip. The isotope ratio is from the harmonic partition functions of the modes above. An error of 0.1 eV is a factor of 18 at 125 °C, and of 6 at 400 °C.", "reverse at 125 °C": {"log10_per_second": {"HSE06": 7.2, "HISS": 5.9, "LC-ωPBE": 4.7, "r²SCAN": 8.3, "r²SCAN+rVV10": 8.2, "RPBE": 10.0}, "spread_in_decades": 5.3, "rate_over_that_with_D_for_every_moving_H": 2.3}, "reverse at 400 °C": {"log10_per_second": {"HSE06": 9.8, "HISS": 9.0, "LC-ωPBE": 8.3, "r²SCAN": 10.4, "r²SCAN+rVV10": 10.4, "RPBE": 11.4}, "spread_in_decades": 3.1, "rate_over_that_with_D_for_every_moving_H": 1.8}}, "electrons_in_HSE06": {"gap of Si, eV": 1.13, "start": {"iao_charges": {"H245": 0.03, "H246": -0.04, "N169": -1.19}, "hirshfeld_spins": {"Si84": 0.03, "Si108": 0.02, "Si103": 0.02, "Si104": 0.02}}, "top": {"iao_charges": {"H245": 0.06, "H246": 0.05, "N169": -0.88}, "hirshfeld_spins": {"N169": 0.52, "H246": 0.19}, "localised orbitals over the valence edge of Si": [{"eV": 0.68, "spin": "down", "filling": 0.0, "largest_shares": {"N169": 0.45, "H246": 0.22, "H245": 0.09}}]}, "end": {"iao_charges": {"H245": 0.29, "H246": 0.0, "N169": -1.02}, "hirshfeld_spins": {"H246": 0.64}}}, "ends_in_HSE06": {"start": [{"atom": "H245", "bonds_angstrom": {"H246": 0.746}}, {"atom": "H246", "bonds_angstrom": {"H245": 0.746}}, {"atom": "N169", "bonds_angstrom": {"Si206": 1.633, "Si183": 1.638}, "bond_angles_degrees": [155.9]}], "end": [{"atom": "H245", "bonds_angstrom": {"N169": 1.02}}, {"atom": "H246", "bonds_angstrom": {}}, {"atom": "N169", "bonds_angstrom": {"H245": 1.02, "Si183": 1.74, "Si206": 1.744}, "bond_angles_degrees": [103.0, 107.2, 149.3]}]}, "near_atoms_in_HSE06_angstrom": {"start": {"H246": [-1.37, -0.6, 0.06], "H245": [-0.7, -0.61, -0.27], "H172": [-0.76, 0.95, 0.68], "N171": [-0.89, 1.92, 0.45], "N169": [0.83, -1.11, -1.75], "O226": [1.69, -0.3, 1.76], "O234": [0.06, -2.45, 1.43], "N122": [-0.36, 1.64, -2.4], "Si183": [2.23, -0.26, -1.89], "Si206": [-0.4, -2.05, -2.26], "O232": [-3.06, -0.16, 1.47], "N125": [-0.99, -3.19, -0.93], "N150": [3.35, -0.38, -0.45], "N133": [2.31, 1.45, -2.0], "N121": [-1.64, -0.94, -2.96], "Si188": [-0.84, 0.47, -3.61], "O230": [1.57, -3.49, -0.49], "Si198": [-2.86, -1.55, 2.29], "N151": [-3.79, -0.27, -1.37], "Si175": [-4.23, -0.16, 0.28], "N162": [-3.16, -2.68, 1.02], "N131": [2.89, -0.61, -3.47], "O231": [-0.15, -3.08, -3.56]}, "top, those over 0.1 Å from the start": {"H246": [0.0, 0.0, 0.0], "H245": [0.26, -0.48, -0.61], "H172": [-1.48, 0.99, 0.8], "N171": [-1.04, 1.84, 0.48], "Si183": [2.33, -0.22, -1.9], "O232": [-2.95, -0.21, 1.37]}, "end, those over 0.1 Å from the start": {"H246": [-1.42, -0.72, -0.23], "H245": [0.43, -0.73, -0.75], "H172": [-1.04, 0.91, 0.76], "N169": [0.81, -1.06, -1.64], "N131": [2.87, -0.71, -3.44]}}, "other_routes_in_r²SCAN": ["Its top lies 0.33 eV over the given one's.", "It came to the given one's energies again."], "run_times": ["r²SCAN relaxation in our DFT code (244 atoms): 43 s on 16 vCPUs (AMD EPYC).", "r²SCAN single point with a search for lower states in our DFT code (244 atoms): 87 s on 16 vCPUs (AMD EPYC).", "sketches of the reaction's routes from a model of springs: 3 s on 2 vCPUs (AMD EPYC).", "searches for saddles and their ends with a learned potential, and not DFT (245 atoms): 15 s on one shared H100.", "r²SCAN single point in our DFT code, 3 runs (245 atoms): 60 to 95 s each on 16 vCPUs (AMD EPYC, Intel Xeon).", "r²SCAN relaxation of a reaction's end in our DFT code, 6 runs (245 atoms): 124 to 657 s each on 16 vCPUs (AMD EPYC, Intel Xeon).", "search of the reaction's routes with the learned potential PET-MAD (245 atoms): 855 s on 16 vCPUs (Intel Xeon).", "r²SCAN elastic band in our DFT code, 3 runs (245 atoms): 3,488 to 6,194 s each on 16 vCPUs (AMD EPYC, Intel Xeon 6975P-C).", "r²SCAN single point with a search for lower states in our DFT code, 4 runs (243 to 245 atoms): 12 to 15 s each on one H100.", "r²SCAN relaxation of a reaction's end in our DFT code (243 atoms): 17 s on one H100.", "HSE06 relaxation in our DFT code (244 atoms): 251 s on 16 vCPUs (AMD EPYC).", "HSE06 single point with a search for lower states in our DFT code (244 atoms): 364 s on 32 vCPUs (AMD EPYC).", "HSE06 relaxation of a reaction's end in our DFT code, 3 runs (243 to 245 atoms): 19 to 34 s each on one H100.", "HSE06 elastic band in our DFT code (245 atoms): 522 s on one H100.", "HSE06 single point with a search for lower states in our DFT code, 4 runs (243 to 245 atoms): 33 to 43 s each on one H100.", "HISS single point with a search for lower states in our DFT code, 4 runs (243 to 245 atoms): 44 to 65 s each on one H100.", "HISS single point with a search for lower states in our DFT code (244 atoms): 365 s on 32 vCPUs (AMD EPYC).", "RPBE single point with a search for lower states in our DFT code, 4 runs (243 to 245 atoms): 12 to 15 s each on one H100.", "RPBE single point with a search for lower states in our DFT code (244 atoms): 56 s on 16 vCPUs (AMD EPYC).", "r²SCAN+rVV10 single point with a search for lower states in our DFT code, 4 runs (243 to 245 atoms): 13 to 14 s each on one H100.", "r²SCAN+rVV10 single point with a search for lower states in our DFT code (244 atoms): 101 s on 16 vCPUs (AMD EPYC).", "LC-ωPBE single point with a search for lower states in our DFT code, 4 runs (243 to 245 atoms): 58 to 143 s each on one H100.", "LC-ωPBE single point with a search for lower states in our DFT code (244 atoms): 57 s on one H200.", "r²SCAN displacements of hydrogen in our DFT code, 3 runs (245 atoms): 795 to 1,330 s each on 16 vCPUs (AMD EPYC 9755, Intel Xeon 6975P-C)."]}